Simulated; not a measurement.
{"film": "amorphous InGaZnO₄", "defect": "an oxygen vacancy", "method": "Plane-wave PAW DFT in VASP 6.6.1, with the potentials In_d, Ga_d_GW, Zn, O and H, at 450 eV, in a periodic amorphous cell of about 72 metal atoms, made self-consistent at the one k-point (¼, ¼, ¼). Each run begins with a rough one in PBEsol, which in a charged cell gives a BRMIX warning, as it starts from neutral atoms. Every run is a single point at a structure that r²SCAN relaxed in our DFT code, in a cell that a learned potential had quenched. A defect's structure is a minimum from a search about one site. It needn't be the lowest there, nor its charge the stable one. The cell has one defect for about 100 O, and a uniform background cancels any charge. Its O are matched to the perfect film's by the least movement, which also names any vacant site, and a distance from the defect is from the nearest of that site and its H. The O K edge is the absorption of X-rays by one O's 1s electron, in the dipole approximation, as the mean of three polarisations. The cell is made self-consistent, without spin, with a whole 1s electron or half of one taken from that O and from the cell, in the meta-GGA r²SCAN or LAK. With that density held, the empty levels are found at four special k-points. A line's energy is its level, plus the cost in total energy of the whole hole in the same functional, plus one constant for each method, which puts crystalline ZnO's highest peak at 537.6 eV, the median of seven published spectra, which span 1.1 eV. Lines are Gaussians, 1 eV wide at half height, and there are no vibrations or excitations of a second electron. Everything is for 528 to 548 eV. The edge is where the cross-section first reaches 0.25 Mb, the mean energy is weighted by it, and a peak is a maximum that stands out by 3% of the highest. An initial-state shift is the depth of r²SCAN's 1s level with no hole, less the mean in the perfect cell. For that, the levels of the half of the atoms that lie furthest from the defect are aligned with the perfect cell's. The O is the hydroxyl's, or at a vacancy the one within 4 Å whose level the vacancy changes most, up or down. It's compared with the O at the same site of the perfect film. A film's spectrum would be the mean over all its O. The initial-state shifts aren't corrected for the charged defect's periodic images or background. In, Ga and Zn count as bonded to O within 2.65, 2.35 and 2.5 Å, and to H within 2.45, 2.2 and 2.25, and H to O within 1.3.", "film's_making": "The film is modelled by 8 cubic, periodic and stoichiometric cells of 168 atoms, with no surface and no hydrogen of their own. A learned potential cooled each from a melt, at 10 K/ps from 1,900 to 700 K, at no pressure. r²SCAN relaxed the cells to zero pressure, though a cube keeps a shear stress of about 1 GPa, and aged them: it put a vacancy (neutral, and +2) or a proton at each O, or a hydride beside each metal atom, relaxed, undid that and relaxed again, and kept any form that was over 0.04 eV lower with no O–O or metal–metal bond. A wider search can still find lower ones. A sputtered or ALD film isn't made so, and its structure may differ.", "known_errors": "At three sites in r²SCAN with a whole hole, a 3×3×3 mesh in place of the four k-points changed the cross-section by 1% on average, and moved the edge and peaks by at most 0.1 eV, though a faint peak can come or go. No larger cell was tried, and no second code has repeated a spectrum.", "lab_check": "Six measured peaks of crystalline β-Ga₂O₃, In₂O₃ and Mg(OH)₂ were compared with our nearest ones. On the scale that we had fixed beforehand, from the highest peaks of ZnO and MgO, r²SCAN's with a whole hole were 1.0 eV off on average, or 30% of the peaks' spacing, which misses our bar of 15%. That matched different peaks of MgO, so after seeing the spectra we set the scale here on ZnO alone. On it the miss is 0.5 eV (15%) with a whole hole in either functional, which is no fresh test. Half a hole does as well on the oxides, but gives no separate first peak in the hydroxide. The heights weren't checked, and we found no measured spectrum of a film like these or of a defect.", "series": "O K edges: oxygen vacancies in amorphous InGaZnO₄", "cell": {"name": "cell 5, site 159", "atoms_with_no_defect": "In24 Ga24 Zn24 O96", "side_Å": 12.84, "film's_density_g/cm³": 5.84}, "charge": "+2", "metals_about_the_vacant_site_in_the_perfect_film": "InGaZn", "atoms_within_4_Å_of_the_defect_or_described_below,_by_their_numbers_in_this_cell,_xyz_in_Å": "the vacant site: 0.00 0.00 0.00; Ga 44: 1.76 0.90 0.65; Zn 55: -1.04 -0.26 1.86; O 119: 0.86 -0.05 2.05; In 15: -0.36 1.33 -2.05; O 102: 1.72 1.27 -1.24; O 95: 2.32 -1.19 0.33; O 73: -2.00 0.19 -1.76; O 93: 1.05 2.60 0.95; O 130: -2.51 -1.21 1.04; Ga 38: 1.41 -2.57 -0.51; O 100: -0.17 -3.01 0.40; O 103: -1.45 1.58 2.58; Zn 59: -3.40 -0.19 -0.53; Ga 30: 2.25 -1.36 2.28; O 129: -0.48 3.21 -1.40; Zn 48: -2.09 -2.89 0.08; O 101: 1.49 -2.36 -2.27; Ga 42: -0.09 2.87 2.35; Zn 68: 1.31 -0.91 -3.50; O 137: 3.52 0.98 1.23; O 81: -0.14 0.34 -3.86; In 2: 1.52 3.49 -1.04", "O": "atom 102", "is": "the most changed O within 4 Å", "neighbours_(and_how_many_O_each_metal_has)": "Ga at 1.93 Å (5 O), Zn at 2.15 Å (4 O), In at 2.23 Å (6 O), In at 2.23 Å (4 O)", "from_the_defect_Å": 2.47, "in_the_perfect_film": "Zn at 1.97 Å (4 O), Ga at 2.01 Å (6 O), In at 2.11 Å (5 O), In at 2.54 Å (5 O)", "moved_from_there_Å": 0.31, "initial-state_shift_in_r²SCAN_eV": 0.68, "of_which_the_change_from_the_perfect_film_eV": 1.02, "absorption_in_the_perfect_film": {"cross-section_in_Mb_at_every_0.5_eV_from_528_eV": {"r²SCAN, whole hole": "0.00 0.00 0.00 0.00 0.01 0.03 0.08 0.18 0.37 0.65 0.82 0.75 0.74 0.90 0.99 0.86 0.68 0.59 0.61 0.66 0.71 0.75 0.72 0.70 0.69 0.65 0.58 0.51 0.44 0.37 0.38 0.41 0.38 0.32 0.30 0.32 0.33 0.32 0.29 0.28 0.30", "r²SCAN, half a hole": "0.00 0.00 0.00 0.01 0.02 0.06 0.11 0.22 0.43 0.72 0.81 0.69 0.71 0.93 1.11 0.99 0.77 0.69 0.71 0.77 0.85 0.87 0.87 0.85 0.84 0.83 0.81 0.71 0.57 0.51 0.53 0.52 0.44 0.38 0.39 0.40 0.39 0.34 0.31 0.32 0.36", "LAK, whole hole": "0.00 0.00 0.00 0.00 0.01 0.03 0.09 0.19 0.38 0.65 0.80 0.72 0.73 0.88 0.98 0.85 0.66 0.57 0.58 0.62 0.66 0.71 0.69 0.67 0.67 0.62 0.56 0.50 0.43 0.37 0.38 0.41 0.38 0.32 0.30 0.32 0.33 0.32 0.29 0.28 0.30"}, "peaks_in_eV_(and_Mb)": {"r²SCAN, whole hole": "533.0 (0.82), 534.9 (1.00), 538.5 (0.75), 543.6 (0.41), 546.1 (0.33)", "r²SCAN, half a hole": "532.9 (0.81), 535.0 (1.11), 538.5 (0.87)", "LAK, whole hole": "533.0 (0.80), 535.0 (0.98), 538.5 (0.71), 543.6 (0.41), 546.0 (0.33)"}, "edge_eV": {"r²SCAN, whole hole": 531.72, "r²SCAN, half a hole": 531.58, "LAK, whole hole": 531.69}, "mean_energy_eV": {"r²SCAN, whole hole": 538.41, "r²SCAN, half a hole": 538.64, "LAK, whole hole": 538.42}}, "absorption_with_the_defect": {"cross-section_in_Mb_at_every_0.5_eV_from_528_eV": {"r²SCAN, whole hole": "0.00 0.00 0.00 0.00 0.00 0.01 0.06 0.16 0.34 0.69 1.08 1.11 0.95 0.89 0.98 0.95 0.74 0.60 0.59 0.58 0.57 0.54 0.52 0.54 0.56 0.53 0.45 0.39 0.38 0.40 0.42 0.42 0.44 0.46 0.46 0.44 0.39 0.36 0.36 0.35 0.33", "r²SCAN, half a hole": "0.00 0.00 0.00 0.00 0.00 0.02 0.09 0.21 0.38 0.68 1.03 1.10 0.92 0.94 1.21 1.25 0.95 0.76 0.73 0.73 0.69 0.65 0.64 0.68 0.73 0.65 0.53 0.48 0.49 0.49 0.49 0.51 0.54 0.55 0.54 0.50 0.45 0.44 0.41 0.38 0.36", "LAK, whole hole": "0.00 0.00 0.00 0.00 0.00 0.02 0.09 0.19 0.37 0.72 1.04 1.01 0.90 0.91 0.99 0.90 0.70 0.58 0.57 0.56 0.54 0.50 0.48 0.50 0.53 0.52 0.44 0.38 0.37 0.39 0.40 0.40 0.43 0.46 0.47 0.44 0.39 0.36 0.35 0.34 0.32"}, "peaks_in_eV_(and_Mb)": {"r²SCAN, whole hole": "533.3 (1.14), 535.2 (0.99), 540.0 (0.56), 544.8 (0.46)", "r²SCAN, half a hole": "533.3 (1.12), 535.3 (1.29), 539.9 (0.73), 544.7 (0.55)", "LAK, whole hole": "533.2 (1.07), 535.0 (0.99), 540.2 (0.54), 544.7 (0.47)"}, "edge_eV": {"r²SCAN, whole hole": 531.8, "r²SCAN, half a hole": 531.64, "LAK, whole hole": 531.72}, "mean_energy_eV": {"r²SCAN, whole hole": 538.42, "r²SCAN, half a hole": 538.57, "LAK, whole hole": 538.4}}, "change_from_the_perfect_film_eV": {"edge": {"r²SCAN, whole hole": 0.08, "r²SCAN, half a hole": 0.05, "LAK, whole hole": 0.03}, "mean energy": {"r²SCAN, whole hole": 0.0, "r²SCAN, half a hole": -0.07, "LAK, whole hole": -0.01}}, "run_times": ["r²SCAN ground state, with core levels and field gradients, in VASP, 2 runs (167 to 168 atoms): 502 to 666 s each on 16 vCPUs (AMD EPYC).", "r²SCAN single point with a core hole, and its absorption at that density, in VASP, 2 runs (167 to 168 atoms): 2,612 to 2,849 s each on 16 vCPUs (AMD EPYC).", "r²SCAN single point with half a core hole, and its absorption at that density, in VASP, 2 runs (167 to 168 atoms): 2,227 to 2,283 s each on 16 vCPUs (AMD EPYC).", "LAK single point with a core hole, and its absorption at that density, in VASP, 2 runs (167 to 168 atoms): 1,588 to 2,426 s each on 16 vCPUs (AMD EPYC, Intel Xeon).", "LAK ground state, with core levels and field gradients, in VASP, 2 runs (167 to 168 atoms): 606 to 1,207 s each on 16 vCPUs (AMD EPYC, Intel Xeon)."]}